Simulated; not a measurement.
{"formula": "Sr2Rh3PdSb4", "space_group": "P-4m2", "property": "plasma frequency and Fermi velocity", "method": {"name": "r²SCAN", "program": "The DFT code and BoltzTraP2 26.3.1", "known_error": "In our tests on 28 metals, its plasma frequencies missed the measured ones by 13% in the median and were mostly too high, most of all in the magnets Fe and FeSn, at 1.7 and 2.6 times the measured."}, "notes": ["BoltzTraP2 interpolated the bands from 228 irreducible k-points. The sums over the Fermi surface are at 300 K, without spin–orbit coupling. The plasma frequency is Drude's, unscreened. All electrons are taken to have one mean free path λ, which isn't calculated. Correlations that make electrons heavier are left out."], "structure": {"cell": {"a": 4.644, "c": 10.397}, "sites": [["Sr", "2g", 0, 0.5, 0.248], ["Rh", "1a", 0, 0, 0], ["Rh", "2g", 0, 0.5, 0.6195], ["Pd", "1b", 0.5, 0.5, 0], ["Sb", "1c", 0.5, 0.5, 0.5], ["Sb", "1d", 0, 0, 0.5], ["Sb", "2g", 0, 0.5, 0.8721]], "relaxed_in": "r²SCAN", "starting_structure": "a calculated one from the Alexandria database"}, "values": {"plasma_frequency_eV": 4.12, "rms_fermi_velocity_1e5_m_per_s": 5.25, "resistivity_times_mean_free_path_1e-16_ohm_m2": 16.2, "lowest_plasma_frequency_eV": 2.78, "highest_plasma_frequency_eV": 4.65, "resistivity_times_mean_free_path_along_best_axis_1e-16_ohm_m2": 12.5, "resistivity_times_mean_free_path_along_worst_axis_1e-16_ohm_m2": 39.2}, "ground_state": {"method": "r²SCAN", "program": "dft", "energy_above_hull_meV_per_atom": 10, "magnetic_order": "none"}, "notes_on_the_results": {"notes": ["The plasma frequency is 4.65 eV in the ab plane and 2.78 along c, with a root mean square of 4.12. On their own k-mesh, these sums have 0.53 states per eV and atom at the Fermi level.", "The resistivity times λ is 12.5 × 10⁻¹⁶ Ω m² in the ab plane and 39.2 along c, with a harmonic mean of 16.2."]}, "run_times": {"this_property": ["r²SCAN single point with band energies (10 atoms, 196 k-points, bands at 40 k-points): 34 s on 4 vCPUs (AMD EPYC).", "r²SCAN single point with band energies, 4 runs (10 atoms, 196 k-points): from 14 s (bands at 105 k-points) to 42 s (bands at 320 k-points) on 16 vCPUs (AMD EPYC), summing to 1.9 min.", "BoltzTraP2, band interpolation and Boltzmann transport, 3 runs (10 atoms, 7 bands): from 3 s (40 irreducible k-points) to 5 s (228 irreducible k-points) on 4 vCPUs (AMD EPYC), summing to 12 s.", "Together these used 34 vCPU-minutes."]}}